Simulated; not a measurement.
{"formula": "Au8Zn2Al", "space_group": "C2/m", "property": "orbital make-up of the electronic states", "method": {"name": "r²SCAN, with Löwdin's projections of the states", "program": "our DFT code", "known_error": "In our tests on 61 crystals, our DFT code and VASP agreed within 0.05 eV on a centre and 1 point on a share nine times in ten, but another choice of orbitals often changes a share by 10 to 60% of itself, and typically moves a centre by 0.1 eV, or by 0.3 for an early metal's d and 0.7 for a metal's p."}, "notes": ["Our DFT code projects the states on free atoms' orbitals, made orthogonal by Löwdin's method, and our own script averages over energy, so counts and shares are approximate.", "A shell's centre is the mean energy of the middle 80% of its filled states, over all its element's atoms, and its marks are the means around their 10% and 90% points. Its count includes its share of the bonds, so a formally empty shell has one too.", "In our tests against measurement (in arXiv:1505.05245 and arXiv:2007.11150), r²SCAN put the d states of Zn and Cd 1.6 to 3.2 eV too high.", "Energies are from the Fermi level, and states are counted down to −12 eV, or −17 for Zn 3d and Al 3p. A shell may have gaps between its marks, so its centre is a mean and needn't be a level. Weight in a distant band can pull a mark far out, and the centre too.", "Densities of states are of both spins, and are converged to about 5%, except beside narrow peaks and in dips. Those at the Fermi level are averaged over about 0.1 eV, so beside a steep edge they take in its tail.", "These states are calculated without spin–orbit coupling, which would split Au 5d."], "caution": "Some of these results are doubtful; see the notes after them.", "values": {"filled_shells": {"Au 5d": {"electrons_per_atom": 9.7, "centre_eV": -4.78, "lower_mark_eV": -6.7, "upper_mark_eV": -3.0}, "Zn 3d": {"electrons_per_atom": 10.0, "centre_eV": -7.74, "lower_mark_eV": -8.0, "upper_mark_eV": -6.5}, "Al 3p": {"electrons_per_atom": 2.6, "centre_eV": -4.44, "lower_mark_eV": -7.8, "upper_mark_eV": -0.7}}, "states_at_the_fermi_level_per_eV_per_atom": 0.27, "mean_states_per_eV_per_atom_in_ranges_from_the_fermi_level": {"−1.5 to 0 eV": 0.27, "−0.3 to 0 eV": 0.25, "0 to 0.3 eV": 0.27, "0 to 1.5 eV": 0.25}, "shares_at_the_fermi_level_percent": {"Au 5d": 20, "Al 3p": 13, "the rest": 67}, "states_at_the_fermi_level_per_eV_per_atom_of_its_element": {"Au 5d": 0.074, "Zn 3d": 0.005, "Al 3p": 0.39}}, "structure": {"cell": {"a": 14.642, "b": 4.29, "c": 6.476, "beta": 113.72}, "sites": [["Au", "4i", 0.1173, 0, 0.4281], ["Au", "4i", 0.1566, 0, 0.904], ["Au", "4i", 0.3213, 0, 0.7759], ["Au", "4i", 0.4831, 0, 0.2487], ["Zn", "4i", 0.3091, 0, 0.3236], ["Al", "2a", 0, 0, 0]], "relaxed_in": "r²SCAN", "starting_structure": "a guess, made by putting other elements into a known structure and scaling its cell"}, "ground_state": {"method": "r²SCAN", "program": "our DFT code", "energy_above_hull_meV_per_atom": 15, "magnetic_order": "none"}, "notes_on_the_results": {"notes": ["Within 1.5 eV of the Fermi level the density of states, per eV and atom and averaged over about 0.1 eV, is highest (0.33) at the lower end of that range. Within 1.5 eV of the Fermi level it is lowest (0.22) at the upper end of that range.", "The rest of the states lies in shells that aren't named, such as most elements' outer s, or in no orbital, as between the atoms. At the Fermi level it is so large that the named shells are a poor description. Most metals' empty p shells aren't projected on, so their neighbours' counts and shares take in part of that weight.", "The remaining notes are on the crystal's structure and ground state.", "The crystal's relaxation moved far from the starting structure."]}, "run_times": {"this_property": ["Our DFT code, r²SCAN single point with density of states (11 atoms, 486 k-points, 2,816-point k-mesh for the density of states): 2.0 min on 16 vCPUs (Intel Xeon)."]}}